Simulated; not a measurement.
{"formula": "CaLaPS", "space_group": "R3m", "property": "infrared spectrum", "method": {"name": "r²SCAN+rVV10, from the harmonic vibrations at Γ and the Born charges, with the response to a field in r²SCAN", "program": "dft", "known_error": "In our tests of r²SCAN on 200 measured infrared and Raman lines of 41 crystals, half of the frequencies were within 1.6% and nine in ten within 7%, soft ones worst, but no intensity was compared with a measurement."}, "notes": ["By symmetry, the optical modes are 3A1 + 3E, seen in both Raman and infrared spectra.", "Only a few kinds of bond are examined in naming a mode's motion, so it may also stretch others.", "The lines are at their harmonic, transverse frequencies. Stability away from Γ wasn't calculated. Intensities are areas, averaged over directions and for a mole of the formula as it's written. A relative one has the largest as 100. Brackets give the direction of the field that is absorbed. Only the main shares of the kinetic energy are given.", "The remaining notes are on the crystal's structure and ground state.", "The gap in r²SCAN+rVV10 is typically 20 to 30% too narrow, by our tests."], "values": {"infrared_active_lines": 6, "strongest_line_cm-1": 229, "its_intensity_km_per_mol": 1064, "total_intensity_km_per_mol": 2711, "highest_polar_longitudinal_frequency_cm-1": 324, "lines": [{"frequency_cm-1": 125, "symmetry": "E (⊥ c)", "relative_intensity": 17, "raman_active": true, "kinetic_energy": "Ca 44%, La 39%"}, {"frequency_cm-1": 185, "symmetry": "E (⊥ c)", "relative_intensity": 65, "raman_active": true, "kinetic_energy": "S 70%, Ca 29%"}, {"frequency_cm-1": 193, "symmetry": "A1 (∥ c)", "relative_intensity": 52, "raman_active": true, "kinetic_energy": "S 60%, La 27%"}, {"frequency_cm-1": 229, "symmetry": "A1 (∥ c)", "relative_intensity": 14, "raman_active": true, "kinetic_energy": "Ca 81%"}, {"frequency_cm-1": 229, "symmetry": "E (⊥ c)", "relative_intensity": 100, "raman_active": true, "kinetic_energy": "P 84%", "motion": "stretches La–P and Ca–P"}, {"frequency_cm-1": 280, "symmetry": "A1 (∥ c)", "relative_intensity": 7, "raman_active": true, "kinetic_energy": "P 74%, S 23%", "motion": "stretches La–P and Ca–P"}]}, "structure": {"cell": {"a": 4.196, "c": 20.209}, "sites": [["Ca", "3a", 0, 0, 0], ["La", "3a", 0, 0, 0.4949], ["P", "3a", 0, 0, 0.7492], ["S", "3a", 0, 0, 0.2504]], "relaxed_in": "r²SCAN+rVV10", "starting_structure": "a calculated one from the Alexandria database"}, "ground_state": {"method": "r²SCAN+rVV10", "program": "dft", "energy_above_hull_meV_per_atom": 77, "magnetic_order": "none"}, "notes_on_the_results": {"notes": ["The Born charges, as means over directions and each element's atoms, are 2.43 for Ca, 3.96 for La, −3.51 for P and −2.89 for S."]}, "run_times": {"this_property": ["r²SCAN+rVV10 finite-difference Γ-point phonons with their ground state (4 atoms, 256 k-points): 12 s on 16 vCPUs (AMD EPYC).", "r²SCAN DFPT permittivity and Born charges with their ground state (4 atoms, 256 k-points, further k-points of its own for the field's response): 36 s on 4 vCPUs (AMD EPYC).", "Together these used 5.6 vCPU-minutes."]}}